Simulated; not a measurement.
{"formula": "La6CoIrIn2", "space_group": "I4/mmm", "property": "Bader charges", "method": {"name": "r²SCAN, with Bader's analysis of the density", "program": "our DFT code", "known_error": "In our tests on over 100 crystals, our DFT code's and VASP's mean charges of an element differed by 0.01 e in the median, and by about 0.3 e at most, in perchlorates, where our DFT code's match a calculation with all the electrons."}, "notes": ["Sites are numbered by element in the order of the structure's list, and are given only where an element's atoms differ by 0.05 e or more.", "A Bader charge is not an oxidation state: in a salt it's usually smaller, and in an alloy it also counts how the atoms share the space.", "Our own script averages the atoms' charges, and gives any maximum of the density on a bond between two like atoms of a non-metal or metalloid to those atoms.", "Electrons between the atoms, as in an electride, count as an atom's unless the density has a maximum there.", "The values leave out spin–orbit coupling.", "The remaining notes are on the crystal's structure and ground state.", "r²SCAN puts the magnetic metals Cr, Fe and Co too low in energy beside many of their compounds, so one that has been made can seem unstable, most of all where that element is among its competing phases."], "values": {"mean_charges_e": {"La": 1.15, "Co": -1.41, "Ir": -1.83, "In": -1.82}, "charges_of_unlike_sites_e": {"La1": 1.26, "La2": 1.09}, "mean_basin_volumes_Å3": {"La": 27.5, "Co": 20.7, "Ir": 29.7, "In": 53.6}}, "structure": {"cell": {"a": 7.552, "c": 11.318}, "sites": [["La", "4e", 0, 0, 0.2551], ["La", "8h", 0.2381, 0.2381, 0], ["Co", "2a", 0, 0, 0], ["Ir", "2b", 0, 0, 0.5], ["In", "4d", 0, 0.5, 0.25]], "relaxed_in": "r²SCAN", "starting_structure": "a calculated one from the Alexandria database"}, "ground_state": {"method": "r²SCAN", "program": "our DFT code", "energy_above_hull_meV_per_atom": 106, "magnetic_order": "none"}, "run_times": {"this_property": ["Our DFT code, r²SCAN single point with Bader charges (10 atoms, 7×7×7 k-mesh): 75 s on 4 vCPUs (Intel Xeon)."]}}